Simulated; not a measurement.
{"formula": "TaIr4Al3", "space_group": "P4/mmm", "property": "Mössbauer parameters", "of": {"nucleus": "193Ir"}, "method": {"name": "r²SCAN", "program": "dft", "known_error": "These runs use's own PAW data, which differ from the ground state's."}, "notes": ["Spin–orbit coupling is left out, which can move the gradients at and beside Ta and Ir. In our tests it moved some heavy elements' by next to nothing, and Bi's in Bi₂Se₃ by over half.", "The line was fitted to shifts from −2.26 to +0.26 mm/s, so one outside that range may be further off."], "caution": "Some of these results are doubtful; see the notes after them.", "values": {"sites": {"Ir1": {"isomer_shift_mm_per_s": 0.36, "quadrupole_splitting_mm_per_s": 0.3, "Vzz_1e21_V_per_m2": 1.94, "asymmetry": 0, "Vzz_axis": "along c"}, "Ir2": {"isomer_shift_mm_per_s": -0.39, "quadrupole_splitting_mm_per_s": 1.14, "Vzz_1e21_V_per_m2": 7.39, "asymmetry": 0, "Vzz_axis": "along c"}}, "mean_isomer_shift_mm_per_s": -0.01}, "structure": {"cell": {"a": 2.928, "c": 13.053}, "sites": [["Ta", "1a", 0, 0, 0], ["Ir", "2h", 0.5, 0.5, 0.1466], ["Ir", "2h", 0.5, 0.5, 0.3836], ["Al", "1b", 0, 0, 0.5], ["Al", "2g", 0, 0, 0.2629]], "relaxed_in": "r²SCAN", "starting_structure": "a guess, made by putting other elements into another crystal's structure, and relaxing or resizing it with learned potentials"}, "ground_state": {"method": "r²SCAN", "program": "dft", "energy_above_hull_meV_per_atom": 0, "magnetic_order": "none"}, "notes_on_the_results": {"notes": ["The parameters are for atoms at rest. Velocities are for the γ ray of 73 keV. The splitting has the sign of eQVzz, for the ground level's tabulated quadrupole moment Q of +751 mb (Stone, IAEA, INDC(NDS)-0833, 2021). A site's number counts its element's sites in the structure's order.", "At Ir1, a coarser mesh of k-points changes the quadrupole splitting by 0.02 mm/s.", "By Löwdin's projections in the DFT code, Ir1's d orbitals hold 8.06 electrons, and dxy + dx²−y² − (dxz + dyz)/2 − dz² is −0.06, with z along the axis of Vzz; Ir2's d orbitals hold 8.20 electrons, and dxy + dx²−y² − (dxz + dyz)/2 − dz² is −0.01, with z along the axis of Vzz. These counts move charge from anions to cations, so they compare only between sites with like neighbours, and to about 0.03 electron. A positive imbalance makes Vzz more positive, but uneven p orbitals, which aren't counted, often outweigh it.", "The isomer shift is against Ir metal, from the density at the nucleus by a straight line that is fitted to the measured shifts of 7 sites. So few sites make the known error itself unsure, and five of them are complex ions, which we calculated in salts of our own choice."]}, "run_times": {"this_property": ["r²SCAN single point with electric field gradients (8 atoms, 3,528 k-points): 1.7 min on 4 vCPUs (Intel Xeon).", "r²SCAN single point with electric field gradients on a coarser k-mesh as a check (8 atoms, 1,734 k-points): 48 s on 4 vCPUs (Intel Xeon).", "r²SCAN single point (8 atoms, 864 k-points): 15 s on 4 vCPUs (AMD EPYC).", "Together these used 11 vCPU-minutes."]}}